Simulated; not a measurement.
{"formula": "NbAs", "space_group": "I4_1md", "property": "Raman spectrum", "method": {"name": "harmonic modes at Γ, from force constants by perturbation theory in r²SCAN", "program": "Our DFT code, with our own scripts for the modes and their symmetries", "known_error": "In our tests on 8 metals, half of 23 measured Raman lines were met within 2.1%, but three were 13 to 15% off."}, "notes": ["The lines' areas aren't calculated.", "The k-points can move a metal's low modes far: in our tests a denser mesh raised one by half in one metal, and made a large imaginary one real in another."], "caution": "Some of these results are doubtful; see the notes after them.", "structure": {"cell": {"a": 3.458, "c": 11.763}, "sites": [["Nb", "4a", 0, 0, 0], ["As", "4a", 0, 0, 0.4178]], "relaxed_in": "r²SCAN", "starting_structure": "a measured one from the Crystallography Open Database"}, "values": {"lines_allowed_by_symmetry": 6, "strongest_line_cm-1": null, "strongest_line_percent_of_area": null, "strongest_line_efficiency_1e-9_per_cm_per_sr": null, "total_efficiency_1e-9_per_cm_per_sr": null, "lines": [{"frequency_cm-1": 149, "symmetry": "E", "kinetic_energy_and_motion": "As 52%, Nb 48%"}, {"frequency_cm-1": 231, "symmetry": "B1", "kinetic_energy_and_motion": "Nb 94%"}, {"frequency_cm-1": 246, "symmetry": "E", "kinetic_energy_and_motion": "Nb 51%, As 49%; stretches Nb–As"}, {"frequency_cm-1": 247, "symmetry": "B1", "kinetic_energy_and_motion": "As 94%"}, {"frequency_cm-1": 258, "symmetry": "E", "kinetic_energy_and_motion": "As 55%, Nb 45%; stretches Nb–As"}, {"frequency_cm-1": 268, "symmetry": "A1", "kinetic_energy_and_motion": "As 55%, Nb 45%; stretches Nb–As"}], "optical_modes_by_where_symmetry_allows_them": {"Raman": "2B1", "Raman and infrared": "A1 + 3E"}}, "measured": ["The measured highest Raman-active phonon that isn't an LO mode is 268 cm⁻¹, at room temperature, by Raman spectroscopy, on a single crystal (Liu et al., arXiv:1603.05741, 2016).", "A measured frequency includes anharmonicity, which a harmonic one leaves out, and a mode that the measurement doesn't see can lie higher."], "ground_state": {"method": "r²SCAN", "program": "our DFT code", "energy_above_hull_meV_per_atom": 0, "magnetic_order": "none"}, "notes_on_the_results": {"notes": ["In r²SCAN the crystal has no gap, so any laser would be in resonance.", "A separate calculation of its harmonic spectrum, by frozen waves, found no imaginary mode at its own wavevectors.", "The remaining notes are on the crystal's structure and ground state.", "Only estimates put some other structures of this formula higher, so one may still be lower. They rest partly on a stored DFT result in ABINIT's r²SCAN, shifted by a fit to the scale of our DFT code's r²SCAN, and partly on a structure that a learned potential relaxed, and DFT didn't.", "The ground state's bands, in r²SCAN, touch or overlap only slightly, and that functional can close a real gap."]}, "run_times": {"this_property": ["Our DFT code, r²SCAN DFPT Γ-point phonons with their ground state (4 atoms, 3,087 k-points): 3.3 min on 16 vCPUs (AMD EPYC)."]}}